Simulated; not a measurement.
{"formula": "MnPd2O6", "space_group": "P-31m", "property": "band gap", "method": {"name": "HSE06, without phonons or spin–orbit coupling", "program": "dft", "known_error": "In our tests on 44 magnetic insulators of 3d metals, HSE06 missed the measured gap, mostly an edge of absorption, by 0.7 eV on average, and was usually too wide."}, "notes": ["The least direct gap is taken within one spin.", "HSE06's band edges were sought on its k-mesh, at points where the ground state's bands lie at or near their edges, and where its own levels pointed to a narrower gap. So a place that symmetry doesn't fix is usually taken from those bands, and is only rough.", "Excitations within a partly filled d shell can absorb light far below this gap.", "Coordinates of k are in the reciprocal axes of the conventional cell.", "The remaining notes are on the crystal's structure and ground state.", "r²SCAN+rVV10 can choose the wrong magnetic order, or give one to a crystal that really has none."], "caution": "The crystal's structure or ground state is in some doubt; see the notes after the results.", "values": {"band_gap_eV": 2.6, "gap_type": "between opposite spins", "valence_top_at": "near k = (0.25, −0.12, 0.47)", "conduction_bottom_at": "near k = (0.66, −0.33, 0.36)", "least_direct_gap_eV": 3.09, "least_direct_gap_at": "near k = (0.51, −0.24, 0.32)"}, "structure": {"cell": {"a": 5.163, "c": 4.27}, "sites": [["Mn", "1a", 0, 0, 0], ["Pd", "2c", "1/3", "2/3", 0], ["O", "6k", 0.3208, 0, 0.2256]], "relaxed_in": "r²SCAN+rVV10", "starting_structure": "a calculated one from the Alexandria database"}, "ground_state": {"method": "r²SCAN+rVV10", "program": "dft", "energy_above_hull_meV_per_atom": 70, "band_gap_eV": 1.17, "magnetic_order": "ferromagnetic", "kind_of_order_is_decided_in_this_method": false}, "notes_on_the_results": {"notes": ["The valence top is in the majority spin, and the conduction bottom in the other.", "The remaining notes are on the crystal's structure and ground state.", "The magnetic order is undecided, since the lowest states are too close to rank with confidence.", "The gap depends on the order: in r²SCAN+rVV10 and on the same k-points, another state, with opposed spins and no net moment, has a gap that is 0.20 eV wider."]}, "run_times": {"this_property": ["HSE06 single point with band energies (9 atoms, 80 k-points, bands at 5 k-points, spin-polarised): 17 s on 16 vCPUs (AMD EPYC)."]}}